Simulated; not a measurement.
{"formula": "Ni2MnSe6", "space_group": "C2/m", "property": "relaxed structure and formation energy", "method": {"name": "r²SCAN+rVV10", "program": "dft", "known_error": "On layered crystals in our tests, it missed measured formation enthalpies by 0.08 eV per atom and volumes by 1.9% on average. Its competing phases and elements may have used any of our builds. Put on one zero, their energies agreed within 0.13 meV per atom in nine of ten, but about one magnetic run in fifty ended in another state."}, "notes": ["The hull is built from a list of measured and predicted phases of these elements, in the same method. Most of those were relaxed by a learned potential and then loosely by DFT, which in a few left the potential's cell as it was.", "In our tests the cohesive energies of 22 transition metals missed by 0.4 eV per atom on average, and a compound carries its elements' errors in proportion.", "The states at the Fermi level are averaged over about 0.1 eV.", "A label such as Se1 counts that element's sites, in the structure's order.", "Our list of phases has no other structure of this formula, so none was compared.", "Without a U, r²SCAN+rVV10 can turn an insulating sulfide or selenide with moments into a metal, as r²SCAN did GaV₄S₈ in our tests, though most such metals had no gap in HSE06 either.", "r²SCAN+rVV10 can give a metal moments that are too large, or that the real one lacks, and can choose the wrong order."], "caution": "Some of these results are doubtful; see the notes after them.", "structure": {"cell": {"a": 11.382, "b": 3.516, "c": 11.525, "beta": 128.93}, "sites": [["Ni", "4i", 0.3326, 0, 0.6658], ["Mn", "2a", 0, 0, 0], ["Se", "4i", 0.1004, 0, 0.4208], ["Se", "4i", 0.2449, 0, 0.255], ["Se", "4i", 0.4239, 0, 0.091]], "relaxed_in": "r²SCAN+rVV10", "before_relaxation": {"source": "a calculated one from the Alexandria database", "space_group": "C2/m", "cell": {"a": 11.364, "b": 3.614, "c": 10.735, "beta": 120.76}, "sites": [["Ni", "4i", 0.3355, 0, 0.6661], ["Mn", "2a", 0, 0, 0], ["Se", "4i", 0.1168, 0, 0.4493], ["Se", "4i", 0.2233, 0, 0.2251], ["Se", "4i", 0.4414, 0, 0.1169]]}}, "values": {"formation_energy_eV_per_atom": -0.424, "energy_above_hull_meV_per_atom": 35, "cohesive_energy_eV_per_atom": 3.7, "band_gap_eV": 0.0, "states_at_fermi_level_per_eV_per_atom": 0.29, "unenhanced_sommerfeld_coefficient_mJ_per_K2_per_mol_of_atoms": 0.69, "density_g_per_cm3": 5.98, "volume_Å3_per_atom": 19.93, "magnetic_order": "ferromagnetic", "kind_of_order_is_decided_in_this_method": false, "net_moment_μB_per_formula_unit": 3.2, "dimensions_of_bonding": 2, "is_polar": false, "nearest_neighbours_Å": {"Ni–Se": 2.36, "Mn–Se": 2.47}, "neighbours": {"Ni": "6 Se at 2.36 to 2.40 Å [NiSe₆ octahedron, angles 85 to 96°]", "Mn": "6 Se at 2.47 Å [MnSe₆ octahedron, angles 86 to 94°]", "Se1": "3 Ni (1 at 2.36 and 2 at 2.37 Å)", "Se2": "2 Ni at 2.39 Å and 1 Mn at 2.47 Å", "Se3": "1 Ni at 2.40 Å and 2 Mn at 2.47 Å"}, "shortest_distances_of_other_pairs_Å": {"Ni–Ni": 3.49, "Ni–Mn": 3.51, "Mn–Mn": 3.52}, "lowest_mixture_of_other_formulas": [{"formula": "NiSe2", "space_group": "Pa-3", "share_of_atoms": 0.667, "formation_energy_eV_per_atom": -0.346, "structure_is_from": "the Materials Project"}, {"formula": "MnSe2", "space_group": "P-3m1", "share_of_atoms": 0.333, "formation_energy_eV_per_atom": -0.685, "structure_is_by_analogy": true}], "energy_above_that_mixture_meV_per_atom": 35}, "notes_on_the_results": {"notes": ["DFT reaches this structure both by itself and after a learned potential has taken the relaxation's first steps. No distortion of lower symmetry was looked for, except any that an order of spins or orbitals brings, so the crystal may be unstable against one.", "Another state ties with parallel spins, which are shown by convention.", "Through its 6 Se, Ni shares edges with 4 Ni and 2 Mn. Through its 6 Se, Mn shares edges with 4 Ni and 2 Mn.", "The strongest bonds, judged by their lengths, form layers, and the shortest contact between those is Se–Se at 3.54 Å.", "The formation energy is relative to ferromagnetic fcc Ni, antiferromagnetic δ-Mn (lower in r²SCAN+rVV10 than its usual form) and trigonal Se.", "The MnSe₂ in the mixture lies 50 meV per atom below a measured form, which is in space group Pa-3 (COD 1010097).", "The magnetic order is undecided, since the lowest states are too close to rank with confidence.", "Its electrons could fill whole bands, but these overlap the next by at least 0.90 eV."]}, "run_times": {"relaxation_and_ground_state": ["The learned potential PET-OMat, first guess at the structure, which DFT may not use (9 atoms): 9 s on 4 vCPUs (AMD EPYC).", "r²SCAN+rVV10 single point, 2 runs (9 atoms, spin-polarised): 16 s (54 k-points) and 23 s (81 k-points) on 4 vCPUs (AMD EPYC).", "r²SCAN+rVV10 single point, 21 runs (spin-polarised, light settings): from 9 s (9 atoms, 288 k-points) to 79 s (36 atoms, 72 k-points) on 16 vCPUs, summing to 8.0 min.", "r²SCAN+rVV10 relaxation, 5 runs (spin-polarised): from 11 s (9 atoms, 120 k-points, 2 steps) to 45 s (9 atoms, 225 k-points, 7 steps) on 16 vCPUs (AMD EPYC), summing to 2.6 min.", "r²SCAN+rVV10 single point with band energies (9 atoms, 540 k-points, bands at 346 k-points, spin-polarised): 49 s on 16 vCPUs (AMD EPYC).", "Together these used 3.1 vCPU-hours."]}}